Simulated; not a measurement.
{"material": "rutile TiO₂ with 1 Ga for Ti and 1 Ta for Ti in 16 formula units, in the lowest arrangement found, stress-free", "wanted": "its energy against competing phases", "series": ["rutile TiO₂ with 1 M for Ti and 1 Ta for Ti in 16 formula units, in the lowest arrangement found, stress-free: M changes", "rutile TiO₂ with 1 Ga for Ti in 16 formula units, made neutral, in the lowest arrangement found, stress-free: what makes it neutral changes", "rutile TiO₂ with 1 Ga for Ti and 1 M for Ti in 16 formula units, in the lowest arrangement found, stress-free: M changes", "rutile TiO₂ with n times 1 Ga for Ti and 1 Ta for Ti, in the lowest arrangement found, stress-free: the share changes"], "method": "Plane-wave PAW DFT in VASP 6.6.1 (a patched build, r10), at 0 K and without spin, in a neutral periodic cell, Ti₁₄GaTaO₃₂. It has a cutoff of 600 eV, mostly the GW potentials, a correction for Pulay stress, and 8 k-points, moved a quarter of a step off Γ. The learned potential PET-MAD relaxed all 6 distinct arrangements of the added and missing atoms. It then searched for distortions from 190 shaken starts, and PBEsol relaxed its lowest 6 minima and went on from the lowest. The arrangements had two searches, of which the second and longer favoured symmetric ones, and replaced the first only if PBEsol put it 3 meV per formula unit lower. Each functional relaxed the atoms and the lattice itself, and went on downhill wherever a vibration at Γ was unstable, alone or with a strain, whose stiffness was taken from the learned potential. So only distortions with this cell's period were tried. Each other phase has its own search and relaxations, in a cell and on a k-mesh of its own. The α-PbO₂-type cell had no test of its vibrations in DFT. HSE06's energies are for the r²SCAN+rVV10 structures, as PBEsol's on a fine k-mesh plus the hybrid's change from it on a coarse one.", "definitions": "A formula unit is that of the undoped host, TiO₂, with its share of any added or missing atoms. Energies have no zero-point or thermal part, and no surfaces. A cell's framework is the bonds of the cations on Ti's sites, up to 1.3 times each one's mean length. The cell counts as its phase while it keeps most of the ideal framework's bonds, gains few others, and keeps roughly its shape, so it may be tilted, distorted, or rebuilt around a dopant. Coordinations are Hoppe's effective ones.", "known_errors": ["Against measurements, where the first method is judged by marks that were set beforehand.", "The enthalpy from undoped rutile to anatase, brookite and α-PbO₂-type TiO₂, in r²SCAN+rVV10, PBEsol, the LDA and HSE06: 3 changes are off by 169%, 287%, 240% and 305% of their mean size (mark 50%); the sign is right in 0, 0, 0 and 0 of 3 (mark 100%). That misses.", "Every method here puts undoped anatase, brookite and α-PbO₂-type TiO₂ below rutile, though all three are measured to lie above it.", "In four cases, finer k-meshes moved these energies by up to 1.5 meV per formula unit (6% of that difference), and HSE06's by up to 4 meV (1% of that one).", "A doped cell is one arrangement, and not an average over them. So the arrangement, and the cell's shape, can decide the sign of a change, and of a trend with the share.", "The learned potential slightly favours polar forms. Of the first 135 cells that were searched again from another seed, two ended lower, by 1 and 4 meV per formula unit. "], "the anatase phase's energy over the rutile one's, in meV per formula unit": {"r²SCAN+rVV10": 14.9, "PBEsol": -45.6, "LDA": -16.1, "HSE06": -76.8, "methods_agree_on_the_sign": "no"}, "the α-PbO₂-type phase's energy over the rutile one's, in meV per formula unit": {"r²SCAN+rVV10": -24.1, "PBEsol": -20.8, "LDA": -27.1, "HSE06": -7.3, "methods_agree_on_the_sign": "yes"}, "changes": {"from": "rutile TiO₂, stress-free", "the anatase phase's energy over the rutile one's, in meV per formula unit": {"r²SCAN+rVV10": 19.2, "PBEsol": 17.2, "LDA": 18.5, "HSE06": 14.5, "methods_agree_on_the_sign": "yes"}, "the α-PbO₂-type phase's energy over the rutile one's, in meV per formula unit": {"r²SCAN+rVV10": 2.5, "PBEsol": 1.6, "LDA": 1.4, "HSE06": -1.1, "methods_agree_on_the_sign": "too close to tell"}}, "each_phase_in_r²SCAN+rVV10": {"rutile": {"space_group": "Fmmm", "a_b_c_A": [4.592, 4.592, 2.96], "volume_per_formula_unit_A3": 31.2, "mean_bond_A_and_coordination": {"Ti": [1.954, 5.9], "Ta": [1.976, 6.0], "Ga": [1.97, 6.0]}, "framework's_bonds": {"ideal": 96, "lost": 0, "new": 0}, "largest_shift_from_an_ideal_site_A": 0.08, "HSE06_gap_eV": 3.44}, "anatase": {"space_group": "Pmm2", "a_b_c_A": [3.78, 3.778, 9.591], "volume_per_formula_unit_A3": 34.24, "mean_bond_A_and_coordination": {"Ti": [1.946, 5.9], "Ga": [1.967, 5.9], "Ta": [1.967, 5.9]}, "framework's_bonds": {"ideal": 96, "lost": 0, "new": 0}, "largest_shift_from_an_ideal_site_A": 0.08, "HSE06_gap_eV": 3.76}, "α-PbO₂-type": {"space_group": "C2", "a_b_c_A": [4.545, 5.506, 4.898], "volume_per_formula_unit_A3": 30.64, "mean_bond_A_and_coordination": {"Ti": [1.94, 5.5], "Ga": [1.975, 5.9], "Ta": [1.967, 5.7]}, "framework's_bonds": {"ideal": 96, "lost": 0, "new": 0}, "largest_shift_from_an_ideal_site_A": 0.12, "HSE06_gap_eV": 4.2}}, "run_times": ["a search with the learned potential PET-MAD, 3 runs (48 atoms): 178 to 311 s each on 16 vCPUs (AMD EPYC).", "a search with the learned potential PET-MAD, 3 runs (48 atoms): 179 to 331 s each on 32 vCPUs (AMD EPYC).", "PBEsol relaxation in VASP, 20 runs (48 atoms): 146 to 1,200 s each on 32 vCPUs (AMD EPYC, Intel Xeon).", "PBEsol forces on displaced atoms in VASP, 8 runs (48 atoms): 1,606 to 2,657 s each on 32 vCPUs (AMD EPYC, Intel Xeon).", "r²SCAN+rVV10 relaxation in VASP, 3 runs (48 atoms): 974 to 1,811 s each on 32 vCPUs (AMD EPYC, Intel Xeon).", "PBEsol permittivity and Born charges by perturbation theory in VASP, 3 runs (48 atoms): 1,846 to 3,270 s each on 32 vCPUs (AMD EPYC, Intel Xeon).", "r²SCAN+rVV10 forces on displaced atoms in VASP, 9 runs (48 atoms): 1,039 to 2,351 s each on 32 vCPUs (AMD EPYC, Intel Xeon).", "r²SCAN+rVV10 forces on a crystal that slides across the grid in VASP, 2 runs (48 atoms): 2,252 to 2,306 s each on 16 vCPUs (Intel Xeon).", "r²SCAN+rVV10 relaxation under constant forces in VASP, 3 runs (48 atoms): 1,950 to 3,498 s each on 32 vCPUs (AMD EPYC, Intel Xeon).", "r²SCAN+rVV10 levels on a fine mesh in VASP (48 atoms): 1,260 s on 32 vCPUs (Intel Xeon).", "PBEsol relaxation under constant forces in VASP, 2 runs (48 atoms): 387 to 1,265 s each on 32 vCPUs (AMD EPYC).", "PBEsol levels on a fine mesh in VASP, 4 runs (48 atoms): 546 to 1,061 s each on 32 vCPUs (AMD EPYC, Intel Xeon).", "LDA relaxation in VASP, 3 runs (48 atoms): 200 to 1,210 s each on 32 vCPUs (AMD EPYC).", "LDA forces on displaced atoms in VASP, 5 runs (48 atoms): 256 to 1,676 s each on 32 vCPUs (AMD EPYC, Intel Xeon).", "LDA permittivity and Born charges by perturbation theory in VASP (48 atoms): 3,050 s on 32 vCPUs (AMD EPYC).", "LDA relaxation under constant forces in VASP (48 atoms): 983 s on 32 vCPUs (AMD EPYC).", "LDA levels on a fine mesh in VASP (48 atoms): 987 s on 32 vCPUs (AMD EPYC).", "HSE06 single point in VASP, 3 runs (48 atoms): 2,619 to 5,347 s each on 32 vCPUs (AMD EPYC, Intel Xeon).", "dielectric-dependent hybrid single point in VASP (48 atoms): 2,610 s on 32 vCPUs (AMD EPYC)."]}